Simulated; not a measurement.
{"formula": "LiSbO3", "space_group": "Pnna", "property": "Seebeck coefficient against doping and temperature", "of": {"carriers": "electrons"}, "method": {"name": "Boltzmann equation at a constant relaxation time, on r²SCAN's bands with spin–orbit coupling", "program": "The DFT code and BoltzTraP2 26.3.1", "known_error": "In our only tests with gaps over 1 eV in r²SCAN, on three oxides and TiCoSb, whose gaps reach 2.2 eV, it fell short of all 14 measured coefficients, typically by a third. Our checks add no k-points between the lines that a note describes, so a value can occasionally be off by several times what they show, above all where many bands cross near an edge, as in a supercell."}, "notes": ["Each mass is that of one parabolic band with as many electrons and the same conductivity or Seebeck coefficient.", "The values without an axis are for grains of all orientations side by side.", "While one sign of carrier conducts, the coefficient depends on how the relaxation time changes with energy, and not on its length. The second set of values has scattering in proportion to the density of states, which in doped crystals missed measurements by more, nearly always falling short, and sometimes had the wrong sign.", "The highest power factor is sought among the dopings of 10¹⁷ to 10²¹ per cm³ that give the coefficient the carriers' own sign, and leave the Fermi level within 0.5 eV of the gap.", "Doping only moves the Fermi level in the static crystal's bands, which is crude at 10²¹ per cm³. Phonon drag and polarons are left out, and whether the crystal can be so doped or so heated isn't calculated.", "The remaining notes are on the crystal's structure and ground state.", "The gap in r²SCAN is typically 20 to 30% too narrow, by our tests."], "structure": {"cell": {"a": 5.197, "b": 4.892, "c": 8.522}, "sites": [["Li", "4c", 0.25, 0, 0.1919], ["Sb", "4c", 0.25, 0, 0.5948], ["O", "4d", 0.5915, 0.25, 0.25], ["O", "8e", 0.0752, 0.2071, 0.4192]], "relaxed_in": "r²SCAN", "starting_structure": "a measured one from the Crystallography Open Database"}, "values": {"net_doping_per_cm3": [1e+18, 1e+19, 1e+20, 1e+21], "seebeck_coefficient_microvolt_per_K": {"300 K": [-387, -198, -61, null], "600 K": [-478, -283, -114, null], "900 K": [-532, -336, -155, null]}, "seebeck_coefficient_with_scattering_by_density_of_states_microvolt_per_K": {"300 K": [-342, -157, -37, null], "600 K": [-429, -235, -75, null], "900 K": [-480, -284, -108, null]}, "seebeck_coefficient_by_axis_microvolt_per_K": {"a": {"300 K": [null, null, -61, null], "600 K": [null, -283, -114, null], "900 K": [-532, -336, -155, null]}, "b": {"300 K": [-387, -198, -61, null], "600 K": [-477, -282, -113, null], "900 K": [-531, -335, -154, null]}, "c": {"300 K": [-387, -198, null, null], "600 K": [-479, -284, -115, null], "900 K": [-533, -337, -156, null]}}, "conductivity_over_relaxation_time_1e18_per_ohm_m_s": {"300 K": [0.064, 0.63, 5.9, null], "600 K": [0.061, 0.6, 5.7, null], "900 K": [0.058, 0.58, 5.5, null]}, "conductivity_over_relaxation_time_by_axis_1e18_per_ohm_m_s": {"a": {"300 K": [null, null, 6.3, null], "600 K": [null, 0.65, 6.1, null], "900 K": [0.062, 0.62, 5.9, null]}, "b": {"300 K": [0.05, 0.49, 4.6, null], "600 K": [0.048, 0.47, 4.5, null], "900 K": [0.045, 0.45, 4.3, null]}, "c": {"300 K": [0.073, 0.72, 6.8, null], "600 K": [0.07, 0.7, 6.6, null], "900 K": [0.067, 0.67, 6.4, null]}}, "fermi_level_above_the_conduction_band_bottom_eV": {"300 K": [-0.05, 0.02, 0.17, null], "600 K": [-0.16, -0.03, 0.15, null], "900 K": [-0.29, -0.1, 0.13, null]}, "conductivity_mass_in_electron_masses": {"300 K": [0.44, 0.45, 0.48, null], "600 K": [0.46, 0.47, 0.49, null], "900 K": [0.48, 0.49, 0.51, null]}, "seebeck_mass_in_electron_masses": {"300 K": [0.44, 0.44, 0.45, null], "600 K": [0.44, 0.45, 0.45, null], "900 K": [0.45, 0.45, 0.46, null]}, "highest_power_factor_over_relaxation_time_1e10_W_per_m_K2_s": {"300 K": 2.7, "600 K": 7.5, "900 K": 13}, "doping_at_that_power_factor_per_cm3": {"300 K": 2e+19, "600 K": 7e+19, "900 K": 1e+20}, "seebeck_coefficient_at_that_power_factor_microvolt_per_K": {"300 K": -135, "600 K": -135, "900 K": -137}, "gap_of_these_bands_eV": 3.19}, "ground_state": {"method": "r²SCAN", "program": "dft", "energy_above_hull_meV_per_atom": 0, "magnetic_order": "none"}, "notes_on_the_results": {"notes": ["The bands have a gap of 3.19 eV, against a gap of 3.18 eV without spin–orbit coupling.", "Within 0.3 eV of their bottom, the conduction bands have minima at Γ (one valley).", "The sums count the calculated bands' states within 1.2 eV of the band edges, with BoltzTraP2's limit on the Fermi function's argument (fd._FD_XMAX) set to 60. For the second set, our script finds the mean squared velocity at each energy in bins of 0.005 meV, on up to eight randomly shifted k-meshes.", "BoltzTraP2 interpolated the bands from 393 k-points that symmetry leaves distinct, and misses further points near the edges by about 1 meV. The crystal's lattice planes lie up to 8.5 Å apart, so each k-point near a band edge was put on a line of 12 across the zone, at right angles to those planes. As a check, the sums were repeated with lines of half as many, and with a Fourier series that is smoother from one line to the next, each time with other random shifts. That changes the given tables of Seebeck coefficients and conductivities by 5% or less, with a coefficient's size taken as at least 86 μV/K and at most 500. Any that it changes by over 5%, or doesn't give, is null, as is an axis's coefficient wherever its conductivity is. So is any mass or power factor that rests on one, or itself changes by over 10%, or whose best doping isn't settled.", "A Seebeck coefficient is also null where the Fermi level would lie over 0.5 eV beyond the gap, which wasn't calculated."]}, "run_times": {"this_property": ["r²SCAN+SOC single point with band energies, 3 runs (20 atoms, 48 k-points): from 22 s (bands at 29 k-points) to 35 s (bands at 72 k-points) on 16 vCPUs (Intel Xeon), summing to 81 s.", "r²SCAN+SOC single point with band energies, 2 runs (20 atoms, 48 k-points, bands at 140 k-points): 81 to 82 s each on 16 vCPUs (Intel Xeon).", "BoltzTraP2, band interpolation and Boltzmann transport, 3 runs (20 atoms, 14 bands): from 15 s (253 irreducible k-points) to 23 s (393 irreducible k-points) on 4 vCPUs (AMD EPYC), summing to 55 s.", "BoltzTraP2, band interpolation and search for valleys (20 atoms, 14 bands, 119 irreducible k-points): 2 s on 4 vCPUs (AMD EPYC).", "Together these used 69 vCPU-minutes."]}}